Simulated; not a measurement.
{"formula": "Sc11Ag4Zn9", "space_group": "Cmmm", "property": "electric field gradients and quadrupole couplings", "method": {"name": "r²SCAN", "program": "dft", "known_error": "In our tests on 74 crystals, 83 quadrupole couplings of various elements lay typically 10% from the measured ones, and within 25% four times in five, though small ones can be far off."}, "notes": ["The gradients are for atoms at rest. Vzz is the tensor's principal value of largest size. A coupling is the size of eQVzz/h, for the isotope's tabulated quadrupole moment Q (Stone, IAEA, INDC(NDS)-0833, 2021). A site's number counts its element's sites in the structure's order."], "caution": "Some of these results are doubtful; see the notes after them.", "structure": {"cell": {"a": 13.612, "b": 19.791, "c": 3.363}, "sites": [["Sc", "2a", 0, 0, 0], ["Sc", "4g", 0.2399, 0, 0], ["Sc", "4i", 0, 0.1717, 0], ["Sc", "4i", 0, 0.3481, 0], ["Sc", "8p", 0.2382, 0.1719, 0], ["Ag", "8q", 0.1466, 0.412, 0.5], ["Zn", "2c", 0.5, 0, 0.5], ["Zn", "8q", 0.1158, 0.2596, 0.5], ["Zn", "8q", 0.1204, 0.085, 0.5]], "relaxed_in": "r²SCAN", "starting_structure": "a guess, made by putting other elements into a known structure and scaling its cell"}, "values": {"sites": {"Sc1": {"Vzz_1e21_V_per_m2": -0.13, "asymmetry": 0.01, "Vzz_axis": "along a", "isotope": "45Sc", "quadrupole_coupling_size_MHz": 0.677, "highest_NQR_line_MHz": 0.145}, "Sc2": {"Vzz_1e21_V_per_m2": 1.33, "asymmetry": 0.01, "Vzz_axis": "along a", "isotope": "45Sc", "quadrupole_coupling_size_MHz": 7.07, "highest_NQR_line_MHz": 1.52}, "Sc3": {"Vzz_1e21_V_per_m2": 0.32, "asymmetry": 0.28, "Vzz_axis": "along a", "isotope": "45Sc", "quadrupole_coupling_size_MHz": 1.71, "highest_NQR_line_MHz": 0.364}, "Sc4": {"Vzz_1e21_V_per_m2": 1.46, "asymmetry": 0.26, "Vzz_axis": "along b", "isotope": "45Sc", "quadrupole_coupling_size_MHz": 7.78, "highest_NQR_line_MHz": 1.66}, "Sc5": {"Vzz_1e21_V_per_m2": -0.57, "asymmetry": 0.53, "Vzz_axis": "at 39° to its shortest bond (to Ag)", "isotope": "45Sc", "quadrupole_coupling_size_MHz": 3.03, "highest_NQR_line_MHz": 0.631}, "Ag": {"Vzz_1e21_V_per_m2": 4.64, "asymmetry": 0.76}, "Zn1": {"Vzz_1e21_V_per_m2": 7.84, "asymmetry": 0.19, "isotope": "67Zn", "quadrupole_coupling_size_MHz": 23.1, "highest_NQR_line_MHz": 6.89}, "Zn2": {"Vzz_1e21_V_per_m2": -0.74, "asymmetry": 0.03, "isotope": "67Zn", "quadrupole_coupling_size_MHz": 2.19, "highest_NQR_line_MHz": 0.657}, "Zn3": {"Vzz_1e21_V_per_m2": -0.3, "asymmetry": 0.78, "isotope": "67Zn", "quadrupole_coupling_size_MHz": 0.881, "highest_NQR_line_MHz": 0.242}}}, "ground_state": {"method": "r²SCAN", "program": "dft", "energy_above_hull_meV_per_atom": 59, "magnetic_order": "none"}, "notes_on_the_results": {"notes": ["At Sc1, a coarser mesh of k-points changes the gradient by 7%.", "At Sc3, a coarser mesh of k-points changes the gradient by 7%.", "At Ag, Zn1, Zn2 and Zn3, a coarser mesh of k-points may change the gradient by up to a quarter, or by 0.04 × 10²¹ V/m² where it is small.", "The remaining notes are on the crystal's structure and ground state.", "The crystal's relaxation moved far from the starting structure."]}, "run_times": {"this_property": ["r²SCAN single point with electric field gradients, 2 runs (24 atoms): 33 s (216 k-points) and 62 s (480 k-points) on 16 vCPUs (Intel Xeon)."]}}